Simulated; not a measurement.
{"material": "amorphous SiO₂/largely crystalline HfO₂ with an oxide layer of 50% Gd and 50% Ti", "family": "dipole layers between amorphous silica and largely crystalline hafnia", "design": {"dopant": "Gd", "codopant": "Ti", "share": 50}, "added_cations_1e14_per_cm2": {"Gd": 3.63, "Ti": 3.63}, "method": "Learned potentials made this structure. NEP89 quenched the two films, and PET-MAD relaxed them, and then, with every mass set to 25 u, melted the middle of the stack at 5000 K, held it at 3200 K for 4.5 ps, cooled it to 1400 K in 9 ps and then to 100 K, and relaxed it. r²SCAN in VASP at 420 eV (PAW, Γ point, dipole correction) then relaxed it for up to 12 steps, towards 0.12 eV/Å. Atoms tagged 0 stayed where the potentials put them, and those tagged 2 moved as one body. A threshold shift is the vacuum step of a blank, which is the same stack with a layer of HfO₂, less this stack's. The learned potential is poor for open 4f shells, so it melted Y in place of Gd, and only the DFT relaxation tells the two apart. There Gd is trivalent, with its 4f electrons held in the core, so their levels are left out of the gap. Our DFT code has no PAW file of Eu, Gd or Yb with 4f in the core, so VASP calculated these cells. The undoped ones are our DFT code's.", "check_against_measurements": "This method missed its check: for six elements, differences between mean shifts were 0.32 V off, where 0.25 was allowed and predicting no change gives 0.44. That supports a large change's direction, and not its size. The other quantities are unchecked. Measured with Gd alone, in other stacks: about −0.35 V from a cap of unknown dose, though +0.11 V without the gate's silicon overlayer (Caraveo-Frescas et al., Applied Physics Letters, 2012). Measured with Ti alone, in other stacks: about +0.25 V for 1 nm of its oxide (Maeng et al., Applied Physics Letters 96, 082905, 2010).", "limits": "There is no silicon channel, gate metal or fixed charge, and the layer was put at the interface by hand. The potentials have no explicit long-range electrostatics. PET-MAD's energies favour large dipoles more than r²SCAN's do, so it probably exaggerates differences between layers. The slab's free faces can set its gap. The melt's height is fixed by an assumed volume for each oxide, which the added thickness mostly repeats.", "note": "This is one small glass. Its step scatters from glass to glass by 0.6 to 1.2 V, depending on the layer, so only the mean of many is a prediction. A state's shares are of its weight inside VASP's PAW spheres, and another division would give other shares.", "zero_of_the_shifts": "The blank only adds HfO₂ to HfO₂, which should shift nothing, yet its vacuum step lies 0.26 ± 0.05 V from that of the stack with no layer, for an unknown cause. So the zero of these shifts is unsure by about that much, and those from the blank were mostly more negative than the measured ones.", "threshold_shift_of_all_cells_V": {"mean": -0.309, "standard_error": 0.072, "cells": 126, "mean_from_the_stack_with_no_layer": -0.04}, "r2SCAN": {"vacuum_step_hafnia_less_silica_eV": -0.628, "slab_gap_eV": 3.238, "highest_filled_state_shares": {"O": 0.91, "Si": 0.0, "Hf": 0.08, "Ti": 0.01, "Gd": 0.0}, "lowest_empty_state_shares": {"O": 0.09, "Si": 0.0, "Hf": 0.03, "Ti": 0.86, "Gd": 0.02}, "threshold_shift_V": -0.942, "largest_force_left_eV_per_angstrom": 0.171, "dopants": {"Gd": {"effective_coordination_number": 5.84, "oxygen_bond_angstrom": 2.333, "share_of_its_oxygens_on_Si": 0.43, "share_of_its_oxygens_on_Hf": 0.62}, "Ti": {"effective_coordination_number": 3.85, "oxygen_bond_angstrom": 1.825, "share_of_its_oxygens_on_Si": 0.13, "share_of_its_oxygens_on_Hf": 0.67}}, "Si_O_Si_bridges": 43, "oxygens_on_one_Si": 10, "O_O_bonds": 0}, "structure_from_the_learned_potentials": {"cell_angstrom": [10.5, 10.5, 29.0], "elements": "O Si Si O O Si Si O O Si O O O O O O Si Si O O O O O Si O O O O O Si O O Si Si Si O O O O O Si O Si O O Si O Si O O O O O O Si Si Si O Si O Si O O O O O Si Si Si O O O O O O O Hf O O Hf Hf O Hf O Hf O O Hf O O O Hf O O Hf O Hf O O Hf O O O O Hf O O O Hf Hf O O O Hf O Hf O Hf O O O Hf O Hf O Hf O O O Hf O O Hf O O Hf O Hf O O O Hf O O O Ti Gd O Ti O O O O O Gd O O Gd O O O Ti Gd O O Ti", "tags": "0111011010010010000011001111000001011000110100110100011000110100110110001221211212112121121222211112112222122112222121112112211212111221221121221111111111111111111111", "positions_angstrom": [[3.617, 1.126, 7.437], [10.418, 1.911, 11.494], [7.792, 0.8, 11.74], [7.901, 1.052, 10.147], [2.63, 7.328, 5.61], [5.828, 7.389, 12.899], [2.928, 1.548, 11.492], [6.095, 4.151, 5.847], [7.476, 7.488, 13.054], [1.507, 3.139, 6.233], [9.418, 0.23, 6.064], [1.262, 7.968, 9.738], [2.141, 4.634, 5.994], [0.182, 6.115, 6.056], [5.966, 3.161, 10.344], [10.441, 2.784, 5.901], [6.279, 2.517, 6.037], [1.749, 6.162, 6.386], [7.219, 9.412, 6.916], [8.988, 1.961, 7.987], [9.384, 5.02, 13.774], [9.286, 1.135, 12.408], [2.459, 2.173, 5.336], [8.832, 9.543, 7.017], [5.088, 8.849, 12.88], [3.997, 8.854, 10.505], [0.253, 5.98, 11.074], [2.482, 8.286, 12.681], [9.32, 8.074, 6.62], [2.61, 7.685, 8.706], [4.846, 8.746, 6.377], [6.202, 2.205, 7.636], [6.778, 5.261, 6.838], [8.576, 8.429, 12.184], [9.443, 6.507, 6.992], [10.486, 1.191, 10.054], [6.561, 1.634, 12.335], [1.699, 2.822, 7.828], [9.465, 6.393, 8.624], [7.808, 2.2, 5.586], [0.915, 7.809, 16.29], [5.588, 6.896, 11.311], [3.26, 8.761, 6.153], [5.763, 4.045, 13.118], [5.09, 1.649, 5.321], [9.194, 1.832, 6.362], [2.875, 1.531, 9.893], [3.691, 9.107, 12.083], [9.324, 9.931, 8.515], [9.201, 7.955, 10.777], [3.969, 6.852, 9.019], [2.619, 8.9, 7.631], [6.53, 4.688, 8.337], [9.684, 8.674, 13.341], [5.622, 2.954, 11.952], [3.077, 2.262, 8.464], [6.088, 8.315, 7.283], [6.265, 6.781, 6.793], [10.356, 7.074, 9.943], [10.496, 6.597, 15.756], [3.602, 1.123, 5.806], [4.002, 2.601, 12.021], [8.343, 5.433, 6.493], [1.749, 6.509, 7.994], [7.626, 9.718, 11.951], [6.536, 7.954, 17.864], [5.746, 3.326, 8.714], [9.171, 0.898, 9.163], [5.0, 7.667, 9.994], [5.972, 8.356, 8.916], [3.092, 10.142, 5.303], [4.138, 3.494, 8.564], [8.976, 0.984, 18.115], [0.337, 7.982, 21.673], [0.386, 9.733, 23.628], [9.512, 9.705, 19.721], [1.752, 9.731, 22.153], [7.862, 6.088, 16.089], [3.806, 4.013, 18.664], [7.0, 2.725, 22.172], [0.05, 7.962, 19.538], [5.589, 0.98, 21.683], [9.317, 4.663, 15.769], [4.257, 6.285, 19.717], [9.592, 4.476, 23.264], [1.292, 7.601, 17.852], [8.444, 9.729, 23.693], [7.848, 2.781, 18.289], [6.71, 2.93, 19.974], [8.112, 4.474, 21.885], [4.22, 9.62, 20.074], [7.0, 6.226, 22.171], [3.187, 9.73, 23.688], [8.446, 6.229, 23.693], [1.751, 2.73, 22.15], [3.794, 8.238, 17.946], [2.853, 5.996, 18.347], [1.405, 4.569, 17.978], [0.906, 1.334, 17.712], [7.004, 9.727, 22.167], [9.415, 2.825, 19.694], [7.929, 10.134, 15.957], [5.63, 2.725, 23.644], [5.585, 4.474, 21.685], [1.75, 6.232, 22.153], [2.866, 7.982, 21.869], [6.554, 0.921, 17.853], [8.115, 7.977, 21.88], [9.59, 7.978, 23.263], [5.481, 4.52, 19.61], [6.748, 6.239, 19.96], [5.586, 7.97, 21.685], [8.445, 2.724, 23.697], [9.592, 0.978, 23.262], [5.631, 6.223, 23.644], [2.474, 2.669, 17.912], [0.335, 4.48, 21.672], [7.886, 9.727, 18.378], [5.703, 2.109, 15.435], [1.493, 6.248, 20.008], [0.388, 2.731, 23.629], [7.89, 6.289, 18.218], [9.429, 6.297, 19.704], [4.333, 4.479, 23.266], [5.63, 9.727, 23.634], [0.092, 4.536, 19.536], [9.06, 8.034, 17.838], [2.869, 0.979, 21.867], [3.998, 5.922, 16.608], [4.334, 7.978, 23.266], [1.52, 9.77, 19.82], [6.87, 9.438, 20.017], [0.022, 1.07, 19.545], [2.865, 4.483, 21.869], [0.386, 6.229, 23.63], [5.376, 8.027, 19.576], [0.34, 0.985, 21.671], [4.335, 0.978, 23.264], [9.175, 4.604, 17.92], [1.499, 2.69, 19.899], [8.117, 0.977, 21.877], [4.282, 7.802, 15.898], [3.188, 2.73, 23.68], [3.188, 6.232, 23.685], [5.094, 9.602, 15.785], [1.742, 2.84, 14.632], [5.173, 4.191, 15.237], [1.566, 4.179, 13.36], [0.092, 4.816, 12.468], [2.322, 8.086, 15.449], [6.572, 4.513, 17.898], [9.984, 3.435, 11.454], [3.096, 3.143, 15.831], [3.523, 0.983, 18.11], [8.623, 8.049, 15.361], [0.109, 9.182, 15.858], [1.197, 1.048, 14.642], [9.894, 1.158, 16.078], [8.36, 2.883, 16.185], [0.365, 3.277, 15.668], [5.252, 6.723, 14.278], [6.188, 0.561, 16.113], [1.196, 9.513, 13.83], [1.423, 1.782, 12.096], [3.276, 0.16, 12.247], [3.117, 9.873, 18.8]]}, "structure_after_r2SCAN": {"cell_angstrom": [10.5, 10.5, 29.0], "elements": "O Si Si O O Si Si O O Si O O O O O O Si Si O O O O O Si O O O O O Si O O Si Si Si O O O O O Si O Si O O Si O Si O O O O O O Si Si Si O Si O Si O O O O O Si Si Si O O O O O O O Hf O O Hf Hf O Hf O Hf O O Hf O O O Hf O O Hf O Hf O O Hf O O O O Hf O O O Hf Hf O O O Hf O Hf O Hf O O O Hf O Hf O Hf O O O Hf O O Hf O O Hf O Hf O O O Hf O O O Ti Gd O Ti O O O O O Gd O O Gd O O O Ti Gd O O Ti", "tags": "0111011010010010000011001111000001011000110100110100011000110100110110001221211212112121121222211112112222122112222121112112211212111221221121221111111111111111111111", "positions_angstrom": [[3.617, 1.126, 7.437], [10.505, 1.975, 11.42], [7.891, 0.915, 11.761], [7.98, 1.139, 10.164], [2.63, 7.328, 5.61], [5.887, 7.452, 12.78], [2.982, 1.539, 11.487], [6.095, 4.151, 5.847], [7.54, 7.508, 12.822], [1.507, 3.139, 6.233], [9.418, 0.23, 6.064], [1.266, 8.032, 9.69], [2.141, 4.634, 5.994], [0.182, 6.115, 6.056], [5.973, 3.133, 10.325], [10.441, 2.784, 5.901], [6.279, 2.517, 6.037], [1.749, 6.162, 6.386], [7.219, 9.412, 6.916], [8.988, 1.961, 7.987], [9.239, 4.925, 13.494], [9.376, 1.298, 12.424], [2.459, 2.173, 5.336], [8.832, 9.543, 7.017], [5.262, 8.967, 12.671], [4.011, 8.911, 10.394], [0.25, 6.108, 11.024], [2.725, 8.121, 12.596], [9.32, 8.074, 6.62], [2.61, 7.685, 8.706], [4.846, 8.746, 6.377], [6.202, 2.205, 7.636], [6.778, 5.261, 6.838], [8.637, 8.492, 12.02], [9.443, 6.507, 6.992], [10.56, 1.114, 10.052], [6.672, 1.734, 12.372], [1.699, 2.822, 7.828], [9.465, 6.393, 8.624], [7.808, 2.2, 5.586], [0.86, 7.69, 15.995], [5.549, 6.874, 11.257], [3.26, 8.761, 6.153], [5.8, 4.188, 13.0], [5.09, 1.649, 5.321], [9.194, 1.832, 6.362], [2.912, 1.539, 9.893], [3.79, 9.102, 11.993], [9.324, 9.931, 8.515], [9.166, 8.066, 10.574], [3.969, 6.852, 9.019], [2.619, 8.9, 7.631], [6.53, 4.688, 8.337], [9.802, 8.615, 13.119], [5.683, 2.998, 11.949], [3.077, 2.262, 8.464], [6.088, 8.315, 7.283], [6.265, 6.781, 6.793], [10.352, 7.149, 9.868], [10.424, 6.48, 15.448], [3.602, 1.123, 5.806], [4.105, 2.497, 12.072], [8.343, 5.433, 6.493], [1.749, 6.509, 7.994], [7.751, 9.837, 11.965], [6.093, 7.697, 17.268], [5.746, 3.326, 8.714], [9.22, 0.901, 9.163], [4.991, 7.67, 9.964], [5.972, 8.356, 8.916], [3.092, 10.142, 5.303], [4.138, 3.494, 8.564], [8.824, 0.901, 17.707], [0.148, 7.872, 21.241], [0.196, 9.624, 23.196], [9.333, 9.604, 19.254], [1.562, 9.622, 21.721], [7.737, 5.89, 15.715], [3.577, 3.93, 18.346], [6.811, 2.615, 21.74], [-0.166, 7.847, 19.17], [5.4, 0.87, 21.251], [9.257, 4.52, 15.452], [4.066, 6.189, 19.336], [9.403, 4.366, 22.832], [1.101, 7.451, 17.577], [8.255, 9.62, 23.261], [7.677, 2.66, 17.882], [6.538, 2.868, 19.543], [7.922, 4.365, 21.453], [4.059, 9.543, 19.827], [6.811, 6.116, 21.739], [2.998, 9.62, 23.256], [8.257, 6.119, 23.261], [1.562, 2.621, 21.718], [3.586, 8.284, 17.716], [2.632, 5.841, 18.015], [1.174, 4.448, 17.593], [0.777, 1.194, 17.357], [6.814, 9.617, 21.735], [9.228, 2.705, 19.29], [7.743, 9.991, 15.62], [5.441, 2.615, 23.212], [5.396, 4.365, 21.253], [1.561, 6.122, 21.721], [2.677, 7.872, 21.437], [6.408, 0.854, 17.466], [7.926, 7.867, 21.448], [9.401, 7.868, 22.831], [5.284, 4.435, 19.203], [6.551, 6.129, 19.515], [5.397, 7.861, 21.252], [8.256, 2.615, 23.265], [9.403, 0.869, 22.83], [5.442, 6.114, 23.212], [2.286, 2.571, 17.558], [0.146, 4.371, 21.24], [7.731, 9.684, 17.918], [5.555, 2.12, 15.111], [1.282, 6.096, 19.636], [0.198, 2.621, 23.197], [7.682, 6.155, 17.8], [9.229, 6.199, 19.279], [4.144, 4.369, 22.833], [5.44, 9.618, 23.202], [-0.12, 4.423, 19.155], [8.738, 7.911, 17.436], [2.68, 0.87, 21.435], [3.844, 5.886, 16.364], [4.144, 7.868, 22.833], [1.32, 9.687, 19.486], [6.693, 9.255, 19.507], [-0.154, 0.968, 19.147], [2.675, 4.374, 21.437], [0.197, 6.119, 23.198], [5.135, 7.942, 19.184], [0.15, 0.875, 21.239], [4.146, 0.868, 22.832], [8.943, 4.488, 17.578], [1.294, 2.597, 19.512], [7.928, 0.868, 21.445], [4.384, 7.793, 15.856], [2.999, 2.621, 23.248], [2.999, 6.122, 23.253], [4.78, 9.706, 15.472], [1.732, 2.767, 14.32], [5.28, 4.289, 15.194], [1.555, 4.27, 13.186], [0.078, 4.846, 12.31], [2.306, 7.987, 15.289], [6.317, 4.381, 17.426], [10.09, 3.486, 11.176], [2.969, 3.08, 15.606], [3.425, 1.008, 17.898], [8.552, 7.9, 15.045], [0.033, 9.07, 15.624], [1.273, 0.942, 14.421], [9.804, 1.025, 15.65], [8.231, 2.793, 15.803], [0.256, 3.128, 15.299], [5.368, 6.87, 14.197], [6.014, 0.534, 15.706], [1.342, 9.384, 13.671], [1.5, 1.913, 12.067], [3.162, 0.087, 12.184], [2.954, 9.894, 18.553]]}, "run_times": ["melt and quench of 2 cells with the learned potential PET-MAD, 64 runs (166 atoms): 3,699 to 5,642 s each on 4 vCPUs (AMD EPYC).", "r²SCAN relaxation in VASP, 128 runs (166 atoms): 1,316 to 18,866 s each on 16 vCPUs (AMD EPYC, Intel Xeon).", "HSE06 single point in VASP, 4 runs (166 atoms): 1,279 to 2,992 s each on 16 vCPUs (AMD EPYC, Intel Xeon)."]}